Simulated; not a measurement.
{"formula": "HgCd2S3", "space_group": "Cc", "property": "large polarons", "method": {"name": "r²SCAN+rVV10, by Fröhlich's model and Feynman's solution of it, from the band masses, the Born charges and the vibrations at Γ, with the response to a field in r²SCAN", "program": "dft", "known_error": "In our tests on six simple semiconductors and halides, the electrons' coupling lay within 20% of the value that follows from measurements in five (listed by Devreese, arXiv:cond-mat/0004497) and was half of it in CuCl (whose measured phonon we took from memory), and holes, edges of d or f bands and compounds of Pb, Bi or Po weren't tested."}, "notes": ["Spin–orbit coupling is left out. Where an edge is made of the levels of Hg, other than s levels, it can change that carrier's mass severalfold, and the other values change with the mass.", "Masses are in electron masses, at the polar phonons' energy from each band edge, and α is the Fröhlich coupling. The model leaves out short-range forces, which can trap a carrier whatever its α.", "The remaining notes are on the crystal's structure and ground state.", "Without spin–orbit coupling, a narrow gap in r²SCAN+rVV10 of a compound of Sb, Te, Hg or Tl can be too wide as well as too narrow."], "caution": "Some of these results are doubtful; see the notes after them.", "values": {"electron_frohlich_coupling": 0.524, "electron_polaron_binding_meV": 15, "electron_polaron_mass_m_e": 0.12, "hole_frohlich_coupling": 1.34, "hole_polaron_binding_meV": 38, "hole_polaron_mass_m_e": 1.0, "mean_longitudinal_polar_phonon_meV": 28}, "structure": {"cell": {"a": 7.182, "b": 12.436, "c": 7.188, "beta": 109.53}, "sites": [["Hg", "4a", 0, 0.0841, 0], ["Cd", "4a", 0.0001, 0.25, 0.5002], ["Cd", "4a", 0.4985, 0.0829, 0.5002], ["S", "4a", 0.3729, 0.4159, 0.123], ["S", "4a", 0.3739, 0.2483, 0.6266], ["S", "4a", 0.3774, 0.0837, 0.1266]], "relaxed_in": "r²SCAN+rVV10", "starting_structure": "a calculated one from the Alexandria database"}, "ground_state": {"method": "r²SCAN+rVV10", "program": "dft", "energy_above_hull_meV_per_atom": 18, "magnetic_order": "none"}, "notes_on_the_results": {"notes": ["ε∞ is 6.55 and ε₀ is 12.1, and 1/ε∞ − 1/ε₀, as a mean over directions, is 0.0700. The longitudinal polar modes that screen most lie between 15 and 37 meV.", "Electrons, at Γ: the conductivity mass is 0.11, and α uses ⟨√m⟩² = 0.11. Summed over the polar modes, α is 0.52, and with a mean phonon of 28 meV the length √(ħ/2mω) is 35.8 Å. The polaron is bound by 14.8 meV, and its mass is 0.12.", "Holes, at Γ: the conductivity mass is 0.79, and α uses ⟨√m⟩² = 0.70, over 3 bands. Summed over the polar modes, α is 1.34, and with a mean phonon of 28 meV the length √(ħ/2mω) is 14.0 Å. The polaron is bound by 38.3 meV, and its mass is 1.0. By direction and band, the masses run from about 0.10 to 2.3 or more, so one mass stands for them only roughly.", "With so narrow a calculated gap, ε∞ and a light band's mass can be far off, and the polarons' values with them."]}, "run_times": {"this_property": ["r²SCAN+rVV10 finite-difference Γ-point phonons with their ground state (12 atoms, 84 k-points): 3.2 min on 16 vCPUs (AMD EPYC).", "r²SCAN DFPT permittivity and Born charges with their ground state (12 atoms, 84 k-points, 288-point k-mesh for the density and further k-points of its own for the field's response): 4.7 min on 16 vCPUs (AMD EPYC).", "r²SCAN+rVV10 single point with band energies (12 atoms, 84 k-points, bands at 105 k-points): 26 s on 16 vCPUs (AMD EPYC).", "Together these used 2.2 vCPU-hours."]}}